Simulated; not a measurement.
{"formula": "KSmF4", "space_group": "Pnma", "property": "band gap", "method": {"name": "HSE06, without phonons or spin–orbit coupling", "program": "our DFT code"}, "notes": ["HSE06's band edges were sought on its k-mesh, at points where the ground state's bands lie at or near their edges, and where its own levels pointed to a narrower gap. So a place that symmetry doesn't fix is usually taken from those bands, and is only rough.", "Real 4f levels can lie within the gap, and absorb light below it.", "Coordinates of k are in the reciprocal axes of the conventional cell.", "The remaining notes are on the crystal's structure and ground state.", "Sm is calculated as trivalent, with its 4f electrons held in the core, so their moment and levels are left out. Its PAW file is pslibrary's, regenerated with an added f projector that was set by agreement with VASP.", "Sm's empty 4f level may really lie below the conduction band, and narrow the gap."], "caution": "The crystal's structure or ground state is in some doubt; see the notes after the results.", "structure": {"cell": {"a": 6.154, "b": 3.673, "c": 15.447}, "sites": [["K", "4c", 0.2226, 0.25, 0.2024], ["Sm", "4c", 0.2514, 0.25, 0.9401], ["F", "4c", 0.0045, 0.25, 0.058], ["F", "4c", 0.0913, 0.25, 0.8082], ["F", "4c", 0.1045, 0.25, 0.3669], ["F", "4c", 0.1357, 0.25, 0.5367]], "relaxed_in": "r²SCAN", "starting_structure": "a measured one from the Crystallography Open Database"}, "values": {"band_gap_eV": 9.54, "gap_type": "indirect", "valence_top_at": "near k = (0.01, 0.22, 0.08)", "conduction_bottom_at": "Γ", "least_direct_gap_eV": 9.61, "least_direct_gap_at": "Γ"}, "ground_state": {"method": "r²SCAN", "program": "our DFT code", "energy_above_hull_meV_per_atom": 0, "band_gap_eV": 8.19, "magnetic_order_without_4f_moments": "none"}, "notes_on_the_results": {"notes": ["The remaining notes are on the crystal's structure and ground state.", "Learned potentials relaxed some other structures of this formula and put them higher, and DFT didn't calculate them, so one may still be lower."], "on_the_method": {"known_error": "In our tests on 19 halides to which it gave over 6 eV, HSE06 was 2 eV narrower than the measured gap on average."}}, "run_times": {"this_property": ["Our DFT code, HSE06 single point with band energies (24 atoms, 18 k-points, bands at 8 k-points): 3.2 min on 16 vCPUs (AMD EPYC)."]}}